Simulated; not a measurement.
{"formula": "Ca5Zn2Bi", "space_group": "I4/mcm", "property": "electric field gradients and quadrupole couplings", "method": {"name": "r²SCAN", "program": "dft", "known_error": "In our tests on 74 crystals, none a known magnet or with a U, 83 quadrupole couplings lay typically 10% from the measured ones, but small ones can be far off, and in four salts with nearly degenerate d orbitals Fe's Mössbauer splittings were mostly 1.6 to 3 times too large."}, "notes": ["The gradients are for atoms at rest. Vzz is the tensor's principal value of largest size. A coupling is the size of eQVzz/h, for the isotope's tabulated quadrupole moment Q (Stone, IAEA, INDC(NDS)-0833, 2021, and for Bi arXiv:2503.19488). A site's number counts its element's sites in the structure's order. The gradients are calculated with harder PAW data than usual, which can change the gradients at elements other than Bi by about a tenth.", "Spin–orbit coupling is left out, which can move the gradients at and beside Bi. In our tests it moved some heavy elements' by next to nothing, and Bi's in Bi₂Se₃ by over half.", "The gradients are those of the magnetic state, whose order, uneven filling of the orbitals or slight distortion can give a site a gradient or an asymmetry that the structure's symmetry forbids. Where it makes a site's atoms differ, the largest is given. An NQR line leaves out the hyperfine field of that order, which would split it."], "caution": "Some of these results are doubtful; see the notes after them.", "values": {"sites": {"Ca1": {"Vzz_1e21_V_per_m2": 2.68, "asymmetry": 0.0, "isotope": "43Ca", "quadrupole_coupling_size_MHz": 2.65, "highest_NQR_line_MHz": 0.567}, "Ca2": {"Vzz_1e21_V_per_m2": -1.07, "asymmetry": 0.17, "isotope": "43Ca", "quadrupole_coupling_size_MHz": 1.06, "highest_NQR_line_MHz": 0.226}, "Zn": {"Vzz_1e21_V_per_m2": -1.77, "asymmetry": 0.42, "isotope": "67Zn", "quadrupole_coupling_size_MHz": 5.24, "highest_NQR_line_MHz": 1.52}, "Bi": {"Vzz_1e21_V_per_m2": 8.07, "asymmetry": 0.0, "Vzz_axis": "along c (towards a neighbouring Ca)", "isotope": "209Bi", "quadrupole_coupling_size_MHz": 82.4, "highest_NQR_line_MHz": 13.7}}}, "structure": {"cell": {"a": 8.007, "c": 15.05}, "sites": [["Ca", "4c", 0, 0, 0], ["Ca", "16l", 0.1711, 0.6711, 0.1409], ["Zn", "8h", 0.3868, 0.8868, 0], ["Bi", "4a", 0, 0, 0.25]], "relaxed_in": "r²SCAN", "starting_structure": "a calculated one from the Alexandria database"}, "ground_state": {"method": "r²SCAN", "program": "dft", "energy_above_hull_meV_per_atom": 17, "magnetic_order": "ferromagnetic", "kind_of_order_is_decided_in_this_method": false}, "notes_on_the_results": {"notes": ["By Löwdin's projections, Bi's p orbital along the axis of Vzz holds 1.40 electrons, and the two across it 1.44 each on average. These counts move charge from anions to cations, so they compare only between sites with like neighbours, and to about 0.03 electron. In our tests an imbalance of under 0.2 electron followed the gradient poorly.", "At Ca1, Ca2 and Zn, a coarser mesh of k-points may change the gradient by up to a quarter, or by 0.04 × 10²¹ V/m² where it is small.", "The remaining notes are on the crystal's structure and ground state.", "The magnetic order is undecided, since the lowest states are too close to rank with confidence. DFT often gives a metal weak moments that the real one lacks, so this one's may not be real."]}, "run_times": {"this_property": ["r²SCAN single point with electric field gradients, 2 runs (16 atoms, spin-polarised, 800 eV cutoff): 2.2 min (200 k-points) and 3.2 min (432 k-points) on 16 vCPUs (AMD EPYC).", "r²SCAN single point (16 atoms, 200 k-points, spin-polarised): 56 s on 16 vCPUs (AMD EPYC).", "Together these used 1.7 vCPU-hours."]}}